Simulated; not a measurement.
{"formula": "Sr2Eu(AsO4)2", "space_group": "R-3m", "property": "orbital make-up of the electronic states", "method": {"name": "r²SCAN, with Löwdin's projections of the states", "program": "our DFT code", "known_error": "In our tests on 61 crystals, our DFT code and VASP agreed within 0.05 eV on a centre and 1 point on a share nine times in ten, but another choice of orbitals often changes a share by 10 to 60% of itself, and typically moves a centre by 0.1 eV, or by 0.3 for an early metal's d and 0.7 for a metal's p."}, "notes": ["Our DFT code projects the states on free atoms' orbitals, made orthogonal by Löwdin's method, and our own script averages over energy, so counts and shares are approximate.", "A shell's centre is the mean energy of the middle 80% of its filled states, over all its element's atoms, and its marks are the means around their 10% and 90% points. Its count includes its share of the bonds, so a formally empty shell has one too.", "What a shell has below the lowest energy that is counted, as in the 2s bands of N, O and F, is left out, so its count can be short.", "Energies are from the Fermi level, and states are counted down to −12 eV, or −17 for As 4s. A shell may have gaps between its marks, so its centre is a mean and needn't be a level. Weight in a distant band can pull a mark far out, and the centre too.", "Densities of states are of both spins, and are converged to about 5%, except beside narrow peaks and in dips. Those at the Fermi level are averaged over about 0.1 eV, so beside a steep edge they take in its tail.", "The rest of the states lies in shells that aren't named, such as most elements' outer s, or in no orbital, as between the atoms. Most metals' empty p shells aren't projected on, so their neighbours' counts and shares take in part of that weight.", "The empty d shell of Sr is projected on for the shares, and not for the counts.", "The d shells of Sr and Eu are wide enough to take in part of the neighbours' states, so their weight in the filled states and at the Fermi level can be too high.", "These states are calculated without spin–orbit coupling, which would split Eu 4f.", "The remaining notes are on the crystal's structure and ground state.", "r²SCAN can make the volume of a compound of divalent Eu 5% too small.", "r²SCAN can choose the wrong magnetic order in a metal."], "caution": "The crystal's structure or ground state is in some doubt; see the notes after the results.", "values": {"filled_shells": {"Eu 5d": {"electrons_per_atom": 0.7, "centre_eV": -6.99, "lower_mark_eV": -9.4, "upper_mark_eV": -5.5}, "Eu 4f": {"electrons_per_atom": 7.0, "centre_eV": -0.11, "lower_mark_eV": -0.2, "upper_mark_eV": 0.0}, "As 4s": {"electrons_per_atom": 0.5, "centre_eV": -12.44, "lower_mark_eV": -12.7, "upper_mark_eV": -12.3}, "As 4p": {"electrons_per_atom": 1.2, "centre_eV": -9.03, "lower_mark_eV": -9.5, "upper_mark_eV": -8.1}, "O 2p": {"electrons_per_atom": 4.8, "centre_eV": -6.59, "lower_mark_eV": -9.1, "upper_mark_eV": -5.3}}, "states_at_the_fermi_level_per_eV_per_atom": null, "mean_states_per_eV_per_atom_in_ranges_from_the_fermi_level": {"−1.5 to 0 eV": 0.36, "−0.3 to 0 eV": 1.79, "0 to 0.3 eV": 0.009, "0 to 1.5 eV": 0.067}, "shares_at_the_fermi_level_percent": {"Eu 4f": 98, "O 2p": 1, "the rest": 1}, "states_at_the_fermi_level_per_eV_per_atom_of_its_element": null}, "structure": {"cell": {"a": 5.588, "c": 20.066}, "sites": [["Sr", "6c", 0, 0, 0.2034], ["Eu", "3a", 0, 0, 0], ["As", "6c", 0, 0, 0.4062], ["O", "6c", 0, 0, 0.3226], ["O", "18h", 0.165, 0.835, 0.5656]], "relaxed_in": "r²SCAN", "starting_structure": "a calculated one, made by putting other elements into a structure from the Materials Project or the Crystallography Open Database and relaxing it with the learned potential PET-OMat"}, "ground_state": {"method": "r²SCAN", "program": "our DFT code", "energy_above_hull_meV_per_atom": 33, "magnetic_order": "ferromagnetic", "kind_of_order_is_decided_in_this_method": false}, "notes_on_the_results": {"notes": ["No value is given for the states at the Fermi level, since the states vary too steeply with energy there for an average to describe them.", "Within 1.5 eV of the Fermi level the density of states, per eV and atom and averaged over about 0.1 eV, is highest (2.36) at −0.10 eV. It stays above half of that from −0.23 to −0.03 eV. Unaveraged, it is under 0.002, as in a gap or a very light band, from about −4.99 to −0.19 eV.", "The remaining notes are on the crystal's structure and ground state.", "The magnetic order is undecided, since the lowest states are too close to rank with confidence.", "r²SCAN puts europium's filled 4f states too high, which often closes a gap, and then makes its magnetic order unreliable. In that functional the crystal's electrons nearly fill whole bands, so the real one may well be a semiconductor."]}, "run_times": {"this_property": ["Our DFT code, r²SCAN single point with density of states, 2 runs (13 atoms, 8×8×8 k-mesh, 14×14×14 k-mesh for the density of states, spin-polarised): 64 to 92 s each on 16 vCPUs (Intel Xeon).", "Of these, the runs added for the analysis of the shells (methods run: r²SCAN) used 17 vCPU-minutes.", "Of these, the runs added for the analysis of the Fermi level (methods run: r²SCAN) used 25 vCPU-minutes.", "A calculation may also rest on runs that weren't added for it."]}}